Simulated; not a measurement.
{"formula": "CaSn2O5", "space_group": "Cmcm", "property": "effective masses", "method": {"name": "r²SCAN without spin–orbit coupling or phonons, as the bare bands' conductivity masses, averaged over each edge's carriers at 300 K", "program": "The DFT code and BoltzTraP2 26.3.1", "known_error": "We have no test on bands as narrow as its holes', whose masses depend strongly on the functional, and whose real carriers often hop as small polarons, while in our tests the electrons' masses of 12 semiconductors were 8% off HSE06's."}, "notes": ["A carrier's mass is the harmonic mean over directions.", "The distance to the next band is the least at one k-point, among the states within 0.1 eV of the edge.", "Values are capped at 50 mₑ. A heavier mass is only rough, and the interpolation's noise can make it far too light.", "Coordinates of k are in the reciprocal axes of the conventional cell.", "The remaining notes are on the crystal's structure and ground state.", "The gap of an oxide of Zn, Cd, In or tetravalent Sn in r²SCAN is often half the real one."], "values": {"electron_mass_mₑ": 0.31, "electron_masses_by_direction_mₑ": {"along c": 0.28, "along a": 0.29, "along b": 0.36}, "electron_density_of_states_mass_mₑ": 0.3, "effective_density_of_conduction_states_at_300_K_per_cm3": 4.2e+18, "conduction_bottom_at": "Γ", "distance_to_the_next_conduction_band_eV": 1.86, "hole_mass_mₑ": 4.1, "hole_masses_by_direction_mₑ": {"along c": 1.6, "along a": 12, "along b": "over 50"}, "hole_density_of_states_mass_mₑ": 8.6, "effective_density_of_valence_states_at_300_K_per_cm3": 6.3e+20, "valence_top_at": "near k = (0.52, 0, 0)", "distance_to_the_next_valence_band_eV": 0.11}, "structure": {"cell": {"a": 3.946, "b": 10.77, "c": 10.73}, "sites": [["Ca", "4c", 0, 0.1931, 0.25], ["Sn", "8f", 0, 0.1321, 0.5629], ["O", "4c", 0, 0.8034, 0.25], ["O", "8f", 0, 0.0475, 0.1088], ["O", "8f", 0, 0.3068, 0.0524]], "relaxed_in": "r²SCAN", "starting_structure": "a calculated one from the Alexandria database"}, "ground_state": {"method": "r²SCAN", "program": "dft", "energy_above_hull_meV_per_atom": 98, "magnetic_order": "none"}, "notes_on_the_results": {"notes": ["Holes, whose edge lies at a point near k = (0.52, 0, 0): 1.60 mₑ along c, 11.6 along a and over 73 along b, with a harmonic mean of 4.13. Their density-of-states mass, with all bands and valleys, is 8.59 mₑ. At the edge's own wavevector, the next band lies 0.28 eV lower. Among the states within 0.1 eV of the edge, that vertical distance falls to about 0.11 eV.", "The remaining notes are on the crystal's structure and ground state.", "Another structure of this formula, one built by analogy in space group P-1, lies 29 meV per atom below the crystal."]}, "run_times": {"this_property": ["r²SCAN single point with band energies, 5 runs (16 atoms, 48 k-points): from 9 s (bands at 66 k-points) to 25 s (bands at 290 k-points) on 16 vCPUs (AMD EPYC), summing to 87 s.", "r²SCAN single point with band energies, 2 runs (16 atoms, 48 k-points): 9 s (bands at 1 k-point) and 17 s (bands at 49 k-points) on 4 vCPUs (AMD EPYC).", "BoltzTraP2, band interpolation and Boltzmann transport (16 atoms, 7 bands, 624 irreducible k-points): 23 s on 4 vCPUs (AMD EPYC).", "Together these used 26 vCPU-minutes."]}}